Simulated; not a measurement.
{"formula": "VS", "space_group": "P-6m2", "property": "magnetic ordering temperature, exchange couplings and magnons", "method": {"name": "r²SCAN linear response, with a classical Monte Carlo", "program": "The DFT code and UppASD 6.0.2"}, "notes": ["The spins are turned slightly, with all the electrons free to relax, and the energy is mapped on E = −Σ J e·e over pairs of unit vectors, so a positive J favours parallel spins.", "The model leaves out anisotropy, which can hold a collinear order against a small gain.", "The Curie–Weiss temperature is much rougher than an ordering temperature, and can have the wrong sign where couplings compete.", "A coupling's neighbours are the number of such pairs that an atom of its first site has, on average.", "The remaining notes are on the crystal's structure and ground state.", "Without a U, r²SCAN can turn an insulating sulfide or selenide with moments into a metal, as r²SCAN did GaV₄S₈ in our tests, though most such metals had no gap in HSE06 either."], "caution": "Some of these results are doubtful; see the notes after them.", "values": {"neel_temperature_K": null, "mean_field_temperature_K": null, "curie_weiss_temperature_K": 2.3, "model_keeps_the_order": false, "magnon_bandwidth_meV": null, "mean_spins_with_what_they_induce_μB": {"V": 0.65}, "chief_couplings": [{"pair": "V–V", "distance_Å": 3.08, "neighbours": 2, "spins": "parallel", "J_meV": 6.6}, {"pair": "V–V", "distance_Å": 3.15, "neighbours": 2, "spins": "parallel", "J_meV": -10.6}, {"pair": "V–V", "distance_Å": 3.15, "neighbours": 4, "spins": "opposed", "J_meV": -6.0}, {"pair": "V–V", "distance_Å": 4.41, "neighbours": 8, "spins": "opposed", "J_meV": 3.2}, {"pair": "V–V", "distance_Å": 4.41, "neighbours": 4, "spins": "parallel", "J_meV": 1.0}, {"pair": "V–V", "distance_Å": 6.16, "neighbours": 2, "spins": "parallel", "J_meV": 1.4}, {"pair": "V–V", "distance_Å": 6.27, "neighbours": 12, "spins": "67% opposed", "J_meV": 1.1}, {"pair": "V–V", "distance_Å": 6.31, "neighbours": 6, "spins": "parallel", "J_meV": 2.0}, {"pair": "V–V", "distance_Å": 6.92, "neighbours": 4, "spins": "parallel", "J_meV": -1.8}, {"pair": "V–V", "distance_Å": 6.92, "neighbours": 8, "spins": "opposed", "J_meV": -0.7}]}, "structure": {"cell": {"a": 3.154, "c": 3.081}, "sites": [["V", "1a", 0, 0, 0], ["S", "1d", "1/3", "2/3", 0.5]], "relaxed_in": "r²SCAN", "starting_structure": "a calculated one from the Open Quantum Materials Database"}, "ground_state": {"method": "r²SCAN", "program": "dft", "energy_above_hull_meV_per_atom": 312, "magnetic_order": "antiferromagnetic"}, "notes_on_the_results": {"notes": ["The state that began with all its spins parallel has moments of quite other sizes, and lies 8.7 meV per spin above this order in r²SCAN, which is far less than in the model. So its spins don't follow the model, and none of these values can be relied on.", "In this calculation it is a metal.", "All of one atom's couplings add up to: V +18.4 meV. In such a sum each counts as positive where it favours this order. The model fades them out between 12 and 24 Å, and each sum is of the faded ones, though the chief couplings are given whole. Couplings that aren't listed change these sums markedly. Pairs that the crystal's symmetry relates have different couplings in this order, which no Heisenberg model on a rigid lattice would give. One cause may be that the order strains the cell, so that the pairs' lengths differ from those listed by up to 0.04 Å. The couplings are therefore averaged, and then add up to: V +53.9 meV. In the model, parallel spins lie 27 meV per spin above this order, with the structure held.", "In the model this order is stable against every small turn, so no spiral, canting or other order lies lower. That is for the averaged couplings. With those that were calculated, a small turn lowers this order's energy markedly, so a canted state or another order may lie lower.", "In a classical Monte Carlo (UppASD) it orders at 169 K, against 209 K in mean field. Moments this small change their size as they turn, which the model leaves out, so the temperatures may be wrong by a factor of two or more. Couplings that oppose this order cancel 58% of those that favour it. The Monte Carlo's figure is sensitive to errors in that share.", "Magnons, by UppASD's linear spin-wave theory without anisotropy: their band is 267 meV wide, and long waves travel at 86 km/s in the fastest direction. The long waves' speed in the slowest direction couldn't be settled. The higher magnons would be broadened by the electrons' spin flips. The model holds these small moments at a fixed size, so its magnons may be far off.", "Since the couplings that were calculated leave this order far from stable, neither its ordering temperatures nor its magnons count as values.", "The response is on a k-mesh of 1,728 points, with a smearing of 0.1 eV.", "A metal's distant couplings converge slowly. In our test on 142 metals of up to 16 atoms, by the force theorem, a k-mesh 1.5 times as fine, with the couplings faded out by 36 Å, changed the mean-field temperature by a median 1%. It changed those stiffnesses and magnon speeds that we would give as values by a median 3%, and one in ten by over 14%, and it reversed the order's stability against small turns in 9 of the metals.", "The remaining notes are on the crystal's structure and ground state.", "The crystal lies 312 meV per atom above another structure of this formula, one from the Materials Project in space group P6_3/mmc.", "Another structure of this formula, one from the Materials Project in space group Cmcm, lies 312 meV per atom below the crystal.", "DFT often gives a metal weak moments that the real one lacks, so this one's may not be real.", "In its magnetic order, a distortion strains the crystal by up to 0.6%, which is averaged out in the structure that is given."]}, "run_times": {"this_property": ["r²SCAN single point (4 atoms, 280 k-points, spin-polarised, light settings): 5 s on 4 vCPUs (AMD EPYC).", "r²SCAN single point with exchange couplings (4 atoms, 1,728 k-points, spin-polarised): 12 min on 8 vCPUs (Intel Xeon).", "UppASD, classical Heisenberg Monte Carlo temperature scan with the model's ground state and spin waves (2 spins and 2,176 couplings per cell, supercells of some thousands of spins): 6.7 min on 4 vCPUs (AMD EPYC).", "Together these used 2.1 vCPU-hours."]}}